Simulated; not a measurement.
{"material": "amorphous Pr₀.₈Zr₀.₂O₁.₆ on 4H-SiC", "family": "amorphous insulators on GaN and silicon carbide", "design": {"channel": "4H-SiC", "host": "Pr", "guest": "Zr", "share": 0.2, "nitrogen": 0}, "what": "one periodic stack of partly crystallised Pr₀.₈Zr₀.₂O₁.₆ and 4H-SiC(0001), with two interfaces", "formula": "Pr28Zr7C120H24O68Si120", "method": "Quenched from the melt with the learned potential PET-MAD, and partly relaxed in r²SCAN (our DFT code) with the channel's inner planes held. The barriers use this stack's line-up, HSE06 edges for the channel, and dielectric-dependent PBE0 edges for the vibrating glass. The channel is two mirrored halves, whose backs are capped with hydrogen and face each other across a gap.", "check_against_measurements": {"summary": "Barriers for holes were compared with 18 photoemission values from three groups, mostly of simple oxides on GaN. A change of insulator within one group's values was 0.63 eV off, against 1.03 eV for predicting no change, but among the metal oxides alone it was hardly better than predicting no change. Barriers for electrons failed the same check (1.6 eV off, no better than no change), and oxynitrides, the interface's own dipole and the other properties are unchecked.", "properties": {"barrier for holes": {"bar": "missed, with an error in a change of 0.63 eV, where 0.5 was allowed and predicting no change gives 1.03", "least_change_taken_as_resolved": "0.65 eV"}}, "failed": {"barrier for electrons": "an error in a change of 1.63 eV, against a bar of 0.50 and 1.60 for predicting no change"}}, "known_limit": "Against 12 measured cases on GaN and SiC, ten of this method's conduction edges were within about 0.8 eV, as often high as low. MgO's was about 3 eV too low, and that of an oxide of Al and Ti 1.5 eV too high. So a change in the barrier for electrons between insulators was no better than predicting none. Where our DFT code holds a lanthanide's 4f shell in the core, it uses pslibrary's PAW files with an added f projector. That projector was set by agreement with VASP, so a repeat in VASP isn't wholly independent.", "caveats": ["The learned potential treated Pr as La. DFT has Pr with its 4f shell in the core, so the edges leave out any 4f levels.", "By our own rule, a cell is partly crystallised if its cations' strongest Bragg peak is over half a perfect crystal's. Glassy ones have 0.15 to 0.4 of it, and some lie between.", "The hybrid's gaps of these glasses can miss those of real films by about 2 eV either way. Silica's is 9.9 eV against a measured 8.9 (Afanas'ev and Stesmans, 2000), and MgO's barriers on GaN are 2.3 eV for holes and 0.1 for electrons, against a measured 1.2 and 2.8 (Supardan and colleagues, 2019)."], "caution": "Some of these results are doubtful; see the notes after them.", "quench_ps": 13.8, "partly_crystallised": true, "strongest_bragg_peak_of_the_cations": 0.587, "barriers_ev": {"electrons": 0.091, "holes": 1.948}, "r2scan_gap_at_one_k_point_ev": 1.76, "largest_force_left_ev_angstrom": 0.206, "structure_from_learned_potential": {"lattice_angstrom": [[9.228, 5.328, 0.0], [-9.228, 5.328, 0.0], [0.0, 0.0, 46.341]], "sites_fractional": [["Si", 0.0043, 0.5002, 0.5935], ["Si", 0.1656, 0.8354, 0.5928], ["Si", 0.9994, 0.0006, 0.5933], ["Si", 0.1689, 0.3351, 0.5921], ["Si", 0.3339, 0.6679, 0.5861], ["Si", 0.3298, 0.1658, 0.5917], ["Si", 0.5018, 0.5097, 0.5917], ["Si", 0.6637, 0.8369, 0.5902], ["Si", 0.4919, 0.9949, 0.5909], ["Si", 0.6618, 0.3316, 0.594], ["Si", 0.8329, 0.6696, 0.5922], ["Si", 0.8312, 0.1662, 0.5924], ["C", 0.1648, 0.6687, 0.5781], ["C", 0.3293, 0.0002, 0.5774], ["C", 0.1643, 0.1665, 0.5782], ["C", 0.3328, 0.5, 0.5767], ["C", 0.4987, 0.8345, 0.5756], ["C", 0.4982, 0.3363, 0.5793], ["C", 0.6682, 0.6708, 0.5774], ["C", 0.8345, 0.0018, 0.5782], ["C", 0.6628, 0.1656, 0.5789], ["C", 0.8334, 0.4991, 0.58], ["C", 0.9999, 0.8349, 0.5785], ["C", 0.0002, 0.3337, 0.5787], ["Si", 0.166, 0.667, 0.537], ["Si", 0.3323, 0.0001, 0.5371], ["Si", 0.1657, 0.1662, 0.5375], ["Si", 0.3332, 0.4997, 0.5364], ["Si", 0.4999, 0.8336, 0.5358], ["Si", 0.4999, 0.3338, 0.5379], ["Si", 0.6672, 0.6673, 0.537], ["Si", 0.8343, 0.0006, 0.5374], ["Si", 0.6661, 0.1669, 0.5378], ["Si", 0.8332, 0.4993, 0.5382], ["Si", 0.0001, 0.834, 0.5376], ["Si", 0.9997, 0.3333, 0.5377], ["C", 0.1667, 0.5, 0.5236], ["C", 0.3333, 0.8333, 0.5236], ["C", 0.1667, 1.0, 0.5236], ["C", 0.3333, 0.3333, 0.5236], ["C", 0.5, 0.6667, 0.5236], ["C", 0.5, 0.1667, 0.5236], ["C", 0.6667, 0.5, 0.5236], ["C", 0.8333, 0.8333, 0.5236], ["C", 0.6667, 1.0, 0.5236], ["C", 0.8333, 0.3333, 0.5236], ["C", 0.0, 0.6667, 0.5236], ["C", 0.0, 0.1667, 0.5236], ["Si", 0.1667, 0.5, 0.4827], ["Si", 0.3333, 0.8333, 0.4827], ["Si", 0.1667, 1.0, 0.4827], ["Si", 0.3333, 0.3333, 0.4827], ["Si", 0.5, 0.6667, 0.4827], ["Si", 0.5, 0.1667, 0.4827], ["Si", 0.6667, 0.5, 0.4827], ["Si", 0.8333, 0.8333, 0.4827], ["Si", 0.6667, 1.0, 0.4827], ["Si", 0.8333, 0.3333, 0.4827], ["Si", 0.0, 0.6667, 0.4827], ["Si", 0.0, 0.1667, 0.4827], ["C", 0.1667, 0.6667, 0.4691], ["C", 0.3333, 0.0, 0.4691], ["C", 0.1667, 0.1667, 0.4691], ["C", 0.3333, 0.5, 0.4691], ["C", 0.5, 0.8333, 0.4691], ["C", 0.5, 0.3333, 0.4691], ["C", 0.6667, 0.6667, 0.4691], ["C", 0.8333, 0.0, 0.4691], ["C", 0.6667, 0.1667, 0.4691], ["C", 0.8333, 0.5, 0.4691], ["C", 0.0, 0.8333, 0.4691], ["C", 0.0, 0.3333, 0.4691], ["Si", 0.1667, 0.6667, 0.4284], ["Si", 0.3333, 0.0, 0.4284], ["Si", 0.1667, 0.1667, 0.4284], ["Si", 0.3333, 0.5, 0.4284], ["Si", 0.5, 0.8333, 0.4284], ["Si", 0.5, 0.3333, 0.4284], ["Si", 0.6667, 0.6667, 0.4284], ["Si", 0.8333, 0.0, 0.4284], ["Si", 0.6667, 0.1667, 0.4284], ["Si", 0.8333, 0.5, 0.4284], ["Si", 0.0, 0.8333, 0.4284], ["Si", 0.0, 0.3333, 0.4284], ["C", 1.0, 0.5, 0.4149], ["C", 0.1667, 0.8333, 0.4149], ["C", 0.0, 0.0, 0.4149], ["C", 0.1667, 0.3333, 0.4149], ["C", 0.3333, 0.6667, 0.4149], ["C", 0.3333, 0.1667, 0.4149], ["C", 0.5, 0.5, 0.4149], ["C", 0.6667, 0.8333, 0.4149], ["C", 0.5, 1.0, 0.4149], ["C", 0.6667, 0.3333, 0.4149], ["C", 0.8333, 0.6667, 0.4149], ["C", 0.8333, 0.1667, 0.4149], ["Si", 1.0, 0.5, 0.374], ["Si", 0.1667, 0.8333, 0.374], ["Si", 0.0, 0.0, 0.374], ["Si", 0.1667, 0.3333, 0.374], ["Si", 0.3333, 0.6667, 0.374], ["Si", 0.3333, 0.1667, 0.374], ["Si", 0.5, 0.5, 0.374], ["Si", 0.6667, 0.8333, 0.374], ["Si", 0.5, 1.0, 0.374], ["Si", 0.6667, 0.3333, 0.374], ["Si", 0.8333, 0.6667, 0.374], ["Si", 0.8333, 0.1667, 0.374], ["C", 0.1667, 0.6667, 0.3604], ["C", 0.3333, 0.0, 0.3604], ["C", 0.1667, 0.1667, 0.3604], ["C", 0.3333, 0.5, 0.3604], ["C", 0.5, 0.8333, 0.3604], ["C", 0.5, 0.3333, 0.3604], ["C", 0.6667, 0.6667, 0.3604], ["C", 0.8333, 0.0, 0.3604], ["C", 0.6667, 0.1667, 0.3604], ["C", 0.8333, 0.5, 0.3604], ["C", 0.0, 0.8333, 0.3604], ["C", 0.0, 0.3333, 0.3604], ["H", 0.1667, 0.6667, 0.3373], ["H", 0.3333, 0.0, 0.3373], ["H", 0.1667, 0.1667, 0.3373], ["H", 0.3333, 0.5, 0.3373], ["H", 0.5, 0.8333, 0.3373], ["H", 0.5, 0.3333, 0.3373], ["H", 0.6667, 0.6667, 0.3373], ["H", 0.8333, 0.0, 0.3373], ["H", 0.6667, 0.1667, 0.3373], ["H", 0.8333, 0.5, 0.3373], ["H", 0.0, 0.8333, 0.3373], ["H", 0.0, 0.3333, 0.3373], ["Si", 0.0032, 0.508, 0.9994], ["Si", 0.1705, 0.8396, 0.0004], ["Si", 0.0062, 0.0057, 0.9995], ["Si", 0.1698, 0.3382, 0.9972], ["Si", 0.3315, 0.6715, 0.9992], ["Si", 0.3424, 0.1722, 0.9997], ["Si", 0.5032, 0.506, 0.9989], ["Si", 0.6666, 0.8381, 0.9985], ["Si", 0.4988, 0.0016, 0.0079], ["Si", 0.6703, 0.3355, 0.999], ["Si", 0.8358, 0.6731, 0.9972], ["Si", 0.8366, 0.1674, 0.9999], ["C", 0.1679, 0.6715, 0.014], ["C", 0.3337, 0.0045, 0.0154], ["C", 0.173, 0.173, 0.0126], ["C", 0.3345, 0.5043, 0.0123], ["C", 0.5006, 0.8336, 0.0143], ["C", 0.5059, 0.3395, 0.0131], ["C", 0.6696, 0.6728, 0.0123], ["C", 0.8353, 0.0016, 0.0131], ["C", 0.6704, 0.1699, 0.0141], ["C", 0.8344, 0.5046, 0.0123], ["C", 0.0014, 0.8364, 0.0129], ["C", 0.002, 0.3373, 0.0122], ["Si", 0.1665, 0.6669, 0.0543], ["Si", 0.3328, 0.0007, 0.0556], ["Si", 0.1679, 0.1683, 0.0536], ["Si", 0.333, 0.5002, 0.0535], ["Si", 0.5001, 0.8325, 0.0551], ["Si", 0.5011, 0.335, 0.0539], ["Si", 0.6677, 0.668, 0.0535], ["Si", 0.8338, 0.9999, 0.054], ["Si", 0.6677, 0.1677, 0.0551], ["Si", 0.8333, 0.5014, 0.0536], ["Si", 0.9995, 0.8332, 0.0538], ["Si", 0.0009, 0.3341, 0.0536], ["C", 0.1667, 0.5, 0.0678], ["C", 0.3333, 0.8333, 0.0678], ["C", 0.1667, 1.0, 0.0678], ["C", 0.3333, 0.3333, 0.0678], ["C", 0.5, 0.6667, 0.0678], ["C", 0.5, 0.1667, 0.0678], ["C", 0.6667, 0.5, 0.0678], ["C", 0.8333, 0.8333, 0.0678], ["C", 0.6667, 1.0, 0.0678], ["C", 0.8333, 0.3333, 0.0678], ["C", 0.0, 0.6667, 0.0678], ["C", 0.0, 0.1667, 0.0678], ["Si", 0.1667, 0.5, 0.1087], ["Si", 0.3333, 0.8333, 0.1087], ["Si", 0.1667, 1.0, 0.1087], ["Si", 0.3333, 0.3333, 0.1087], ["Si", 0.5, 0.6667, 0.1087], ["Si", 0.5, 0.1667, 0.1087], ["Si", 0.6667, 0.5, 0.1087], ["Si", 0.8333, 0.8333, 0.1087], ["Si", 0.6667, 1.0, 0.1087], ["Si", 0.8333, 0.3333, 0.1087], ["Si", 0.0, 0.6667, 0.1087], ["Si", 0.0, 0.1667, 0.1087], ["C", 0.1667, 0.6667, 0.1223], ["C", 0.3333, 0.0, 0.1223], ["C", 0.1667, 0.1667, 0.1223], ["C", 0.3333, 0.5, 0.1223], ["C", 0.5, 0.8333, 0.1223], ["C", 0.5, 0.3333, 0.1223], ["C", 0.6667, 0.6667, 0.1223], ["C", 0.8333, 0.0, 0.1223], ["C", 0.6667, 0.1667, 0.1223], ["C", 0.8333, 0.5, 0.1223], ["C", 0.0, 0.8333, 0.1223], ["C", 0.0, 0.3333, 0.1223], ["Si", 0.1667, 0.6667, 0.163], ["Si", 0.3333, 0.0, 0.163], ["Si", 0.1667, 0.1667, 0.163], ["Si", 0.3333, 0.5, 0.163], ["Si", 0.5, 0.8333, 0.163], ["Si", 0.5, 0.3333, 0.163], ["Si", 0.6667, 0.6667, 0.163], ["Si", 0.8333, 0.0, 0.163], ["Si", 0.6667, 0.1667, 0.163], ["Si", 0.8333, 0.5, 0.163], ["Si", 0.0, 0.8333, 0.163], ["Si", 0.0, 0.3333, 0.163], ["C", 1.0, 0.5, 0.1765], ["C", 0.1667, 0.8333, 0.1765], ["C", 0.0, 0.0, 0.1765], ["C", 0.1667, 0.3333, 0.1765], ["C", 0.3333, 0.6667, 0.1765], ["C", 0.3333, 0.1667, 0.1765], ["C", 0.5, 0.5, 0.1765], ["C", 0.6667, 0.8333, 0.1765], ["C", 0.5, 1.0, 0.1765], ["C", 0.6667, 0.3333, 0.1765], ["C", 0.8333, 0.6667, 0.1765], ["C", 0.8333, 0.1667, 0.1765], ["Si", 1.0, 0.5, 0.2173], ["Si", 0.1667, 0.8333, 0.2173], ["Si", 0.0, 0.0, 0.2173], ["Si", 0.1667, 0.3333, 0.2173], ["Si", 0.3333, 0.6667, 0.2173], ["Si", 0.3333, 0.1667, 0.2173], ["Si", 0.5, 0.5, 0.2173], ["Si", 0.6667, 0.8333, 0.2173], ["Si", 0.5, 1.0, 0.2173], ["Si", 0.6667, 0.3333, 0.2173], ["Si", 0.8333, 0.6667, 0.2173], ["Si", 0.8333, 0.1667, 0.2173], ["C", 0.1667, 0.6667, 0.2309], ["C", 0.3333, 0.0, 0.2309], ["C", 0.1667, 0.1667, 0.2309], ["C", 0.3333, 0.5, 0.2309], ["C", 0.5, 0.8333, 0.2309], ["C", 0.5, 0.3333, 0.2309], ["C", 0.6667, 0.6667, 0.2309], ["C", 0.8333, 0.0, 0.2309], ["C", 0.6667, 0.1667, 0.2309], ["C", 0.8333, 0.5, 0.2309], ["C", 0.0, 0.8333, 0.2309], ["C", 0.0, 0.3333, 0.2309], ["H", 0.1667, 0.6667, 0.254], ["H", 0.3333, 0.0, 0.254], ["H", 0.1667, 0.1667, 0.254], ["H", 0.3333, 0.5, 0.254], ["H", 0.5, 0.8333, 0.254], ["H", 0.5, 0.3333, 0.254], ["H", 0.6667, 0.6667, 0.254], ["H", 0.8333, 0.0, 0.254], ["H", 0.6667, 0.1667, 0.254], ["H", 0.8333, 0.5, 0.254], ["H", 0.0, 0.8333, 0.254], ["H", 0.0, 0.3333, 0.254], ["Zr", 0.6646, 0.556, 0.7266], ["O", 0.8527, 0.7523, 0.7391], ["O", 0.4094, 0.3959, 0.9095], ["Pr", 0.1092, 0.7214, 0.9279], ["Pr", 0.0125, 0.2457, 0.6641], ["Pr", 0.8459, 0.5078, 0.6592], ["Zr", 0.2367, 0.6266, 0.8608], ["O", 0.1644, 0.8364, 0.6282], ["O", 0.0078, 0.1666, 0.9087], ["O", 0.3894, 0.1013, 0.8056], ["O", 0.6326, 0.3499, 0.858], ["O", 0.5105, 0.6055, 0.7418], ["O", 0.2095, 0.4031, 0.7774], ["O", 0.4383, 0.6278, 0.8586], ["O", 0.5108, 0.8231, 0.6793], ["O", 0.013, 0.0141, 0.9646], ["Pr", 0.3068, 0.6608, 0.6538], ["Pr", 0.8488, 0.9004, 0.9282], ["O", 0.0096, 0.5222, 0.9642], ["O", 0.334, 0.6905, 0.9646], ["O", 0.8494, 0.5135, 0.8145], ["Pr", 0.4368, 0.6001, 0.7952], ["O", 0.8342, 0.6779, 0.9615], ["Pr", 0.1904, 0.1662, 0.7946], ["O", 0.5601, 0.0972, 0.7234], ["Pr", 0.8716, 0.7316, 0.7907], ["Zr", 0.1693, 0.9917, 0.6568], ["O", 0.8403, 0.6899, 0.8552], ["Pr", 0.4227, 0.3614, 0.6599], ["O", 0.8288, 0.163, 0.6274], ["Pr", 0.267, 0.3873, 0.727], ["O", 0.3177, 0.1553, 0.627], ["O", 0.0153, 0.4545, 0.8517], ["O", 0.4645, 0.8831, 0.9087], ["Pr", 0.9775, 0.0177, 0.7245], ["O", 0.0562, 0.6624, 0.7662], ["Pr", 0.0916, 0.9419, 0.8618], ["O", 0.6847, 0.4431, 0.7589], ["O", 0.8309, 0.6758, 0.6272], ["Pr", 0.025, 0.4594, 0.7951], ["O", 0.0849, 0.8992, 0.81], ["O", 0.6806, 0.7661, 0.8154], ["Pr", 0.6584, 0.4757, 0.9307], ["O", 0.2019, 0.6806, 0.702], ["Zr", 0.3786, 0.1186, 0.7191], ["Pr", 0.7246, 0.0061, 0.7943], ["Pr", 0.6211, 0.0734, 0.661], ["O", 0.1873, 0.3477, 0.6267], ["O", 0.1761, 0.1576, 0.6824], ["Pr", 0.2178, 0.1697, 0.9308], ["O", 0.8148, 0.2918, 0.6793], ["O", 0.6734, 0.3182, 0.9639], ["O", 0.4673, 0.9654, 0.6249], ["O", 0.7211, 0.173, 0.9043], ["Pr", 0.4206, 0.6204, 0.9268], ["O", 0.8337, 0.0141, 0.6864], ["O", 0.5013, 0.536, 0.6262], ["O", 0.1294, 0.185, 0.8444], ["O", 0.9332, 0.0167, 0.7764], ["Zr", 0.6808, 0.7398, 0.8606], ["O", 0.0142, 0.2681, 0.7212], ["Zr", 0.8416, 0.5013, 0.8599], ["O", 0.8841, 0.5246, 0.9031], ["Pr", 0.4418, 0.8254, 0.7252], ["Pr", 0.9629, 0.3407, 0.9314], ["O", 0.1914, 0.5572, 0.9028], ["O", 0.1894, 0.8593, 0.9661], ["O", 0.6468, 0.8461, 0.6244], ["Pr", 0.8089, 0.3015, 0.7287], ["O", 0.8225, 0.1566, 0.9646], ["O", 0.8282, 0.9348, 0.8709], ["O", 0.0281, 0.5095, 0.6288], ["Pr", 0.6143, 0.3088, 0.8013], ["Pr", 0.5793, 0.0366, 0.9449], ["O", 0.3642, 0.1669, 0.9652], ["O", 0.446, 0.3976, 0.8117], ["O", 0.6594, 0.6827, 0.9037], ["O", 0.0053, 0.9985, 0.6294], ["O", 0.3255, 0.1166, 0.8808], ["Zr", 0.0621, 0.7235, 0.7225], ["O", 0.2492, 0.6405, 0.8153], ["O", 0.051, 0.8959, 0.9102], ["O", 0.6519, 0.3278, 0.6295], ["Pr", 0.2769, 0.8632, 0.7924], ["O", 0.5097, 0.5133, 0.9638], ["O", 0.6525, 0.8497, 0.9631], ["Pr", 0.9154, 0.1822, 0.8651], ["O", 0.2944, 0.4754, 0.6798], ["O", 0.4751, 0.339, 0.7131], ["Pr", 0.3878, 0.3414, 0.8616], ["O", 0.8016, 0.2483, 0.7804], ["O", 0.8791, 0.5379, 0.7117], ["Pr", 0.7494, 0.8, 0.6604], ["O", 0.0429, 0.8527, 0.6902], ["O", 0.6912, 0.0901, 0.8385], ["O", 0.2343, 0.8086, 0.8625], ["O", 0.2698, 0.9102, 0.7395], ["O", 0.4898, 0.8484, 0.776], ["O", 0.6677, 0.5703, 0.6826], ["Pr", 0.5085, 0.0541, 0.8717], ["O", 0.2286, 0.1527, 0.7442], ["O", 0.1669, 0.3394, 0.9618], ["O", 0.3647, 0.0527, 0.6787]]}, "structure_after_r2scan": {"lattice_angstrom": [[9.228, 5.328, 0.0], [-9.228, 5.328, 0.0], [0.0, 0.0, 46.341]], "sites_fractional": [["Si", 0.002, 0.4969, 0.5932], ["Si", 0.1649, 0.8335, 0.5917], ["Si", 0.9977, 0.9972, 0.5935], ["Si", 0.1624, 0.3305, 0.5925], ["Si", 0.3334, 0.6687, 0.5816], ["Si", 0.3261, 0.1612, 0.5921], ["Si", 0.4993, 0.5053, 0.5934], ["Si", 0.6653, 0.8362, 0.5908], ["Si", 0.4924, 0.9977, 0.5908], ["Si", 0.6589, 0.3289, 0.5939], ["Si", 0.8327, 0.6647, 0.593], ["Si", 0.829, 0.1629, 0.5923], ["C", 0.1642, 0.666, 0.5778], ["C", 0.3286, 0.9987, 0.577], ["C", 0.1626, 0.165, 0.5786], ["C", 0.331, 0.4989, 0.5781], ["C", 0.4995, 0.8347, 0.576], ["C", 0.4949, 0.3337, 0.5797], ["C", 0.6662, 0.6672, 0.5787], ["C", 0.8335, 0.9995, 0.5781], ["C", 0.6626, 0.1652, 0.5786], ["C", 0.832, 0.4964, 0.58], ["C", 0.9977, 0.8315, 0.5786], ["C", 0.9975, 0.331, 0.5785], ["Si", 0.1652, 0.6665, 0.5361], ["Si", 0.3322, 0.0005, 0.537], ["Si", 0.1649, 0.1656, 0.5377], ["Si", 0.333, 0.4988, 0.5363], ["Si", 0.5008, 0.8344, 0.5355], ["Si", 0.4994, 0.3335, 0.5382], ["Si", 0.6673, 0.6665, 0.5377], ["Si", 0.8344, 0.9999, 0.5375], ["Si", 0.6661, 0.1672, 0.5378], ["Si", 0.8327, 0.4984, 0.5383], ["Si", 0.9994, 0.8338, 0.5377], ["Si", 0.9986, 0.3321, 0.5377], ["C", 0.1667, 0.5, 0.5236], ["C", 0.3333, 0.8333, 0.5236], ["C", 0.1667, 1.0, 0.5236], ["C", 0.3333, 0.3333, 0.5236], ["C", 0.5, 0.6667, 0.5236], ["C", 0.5, 0.1667, 0.5236], ["C", 0.6667, 0.5, 0.5236], ["C", 0.8333, 0.8333, 0.5236], ["C", 0.6667, 1.0, 0.5236], ["C", 0.8333, 0.3333, 0.5236], ["C", 0.0, 0.6667, 0.5236], ["C", 0.0, 0.1667, 0.5236], ["Si", 0.1667, 0.5, 0.4827], ["Si", 0.3333, 0.8333, 0.4827], ["Si", 0.1667, 1.0, 0.4827], ["Si", 0.3333, 0.3333, 0.4827], ["Si", 0.5, 0.6667, 0.4827], ["Si", 0.5, 0.1667, 0.4827], ["Si", 0.6667, 0.5, 0.4827], ["Si", 0.8333, 0.8333, 0.4827], ["Si", 0.6667, 1.0, 0.4827], ["Si", 0.8333, 0.3333, 0.4827], ["Si", 0.0, 0.6667, 0.4827], ["Si", 0.0, 0.1667, 0.4827], ["C", 0.1667, 0.6667, 0.4691], ["C", 0.3333, 0.0, 0.4691], ["C", 0.1667, 0.1667, 0.4691], ["C", 0.3333, 0.5, 0.4691], ["C", 0.5, 0.8333, 0.4691], ["C", 0.5, 0.3333, 0.4691], ["C", 0.6667, 0.6667, 0.4691], ["C", 0.8333, 0.0, 0.4691], ["C", 0.6667, 0.1667, 0.4691], ["C", 0.8333, 0.5, 0.4691], ["C", 0.0, 0.8333, 0.4691], ["C", 0.0, 0.3333, 0.4691], ["Si", 0.1667, 0.6667, 0.4284], ["Si", 0.3333, 0.0, 0.4284], ["Si", 0.1667, 0.1667, 0.4284], ["Si", 0.3333, 0.5, 0.4284], ["Si", 0.5, 0.8333, 0.4284], ["Si", 0.5, 0.3333, 0.4284], ["Si", 0.6667, 0.6667, 0.4284], ["Si", 0.8333, 0.0, 0.4284], ["Si", 0.6667, 0.1667, 0.4284], ["Si", 0.8333, 0.5, 0.4284], ["Si", 0.0, 0.8333, 0.4284], ["Si", 0.0, 0.3333, 0.4284], ["C", 1.0, 0.5, 0.4149], ["C", 0.1667, 0.8333, 0.4149], ["C", 0.0, 0.0, 0.4149], ["C", 0.1667, 0.3333, 0.4149], ["C", 0.3333, 0.6667, 0.4149], ["C", 0.3333, 0.1667, 0.4149], ["C", 0.5, 0.5, 0.4149], ["C", 0.6667, 0.8333, 0.4149], ["C", 0.5, 1.0, 0.4149], ["C", 0.6667, 0.3333, 0.4149], ["C", 0.8333, 0.6667, 0.4149], ["C", 0.8333, 0.1667, 0.4149], ["Si", 1.0, 0.5, 0.374], ["Si", 0.1667, 0.8333, 0.374], ["Si", 0.0, 0.0, 0.374], ["Si", 0.1667, 0.3333, 0.374], ["Si", 0.3333, 0.6667, 0.374], ["Si", 0.3333, 0.1667, 0.374], ["Si", 0.5, 0.5, 0.374], ["Si", 0.6667, 0.8333, 0.374], ["Si", 0.5, 1.0, 0.374], ["Si", 0.6667, 0.3333, 0.374], ["Si", 0.8333, 0.6667, 0.374], ["Si", 0.8333, 0.1667, 0.374], ["C", 0.1667, 0.6667, 0.3604], ["C", 0.3333, 0.0, 0.3604], ["C", 0.1667, 0.1667, 0.3604], ["C", 0.3333, 0.5, 0.3604], ["C", 0.5, 0.8333, 0.3604], ["C", 0.5, 0.3333, 0.3604], ["C", 0.6667, 0.6667, 0.3604], ["C", 0.8333, 0.0, 0.3604], ["C", 0.6667, 0.1667, 0.3604], ["C", 0.8333, 0.5, 0.3604], ["C", 0.0, 0.8333, 0.3604], ["C", 0.0, 0.3333, 0.3604], ["H", 0.1667, 0.6667, 0.3373], ["H", 0.3333, 0.0, 0.3373], ["H", 0.1667, 0.1667, 0.3373], ["H", 0.3333, 0.5, 0.3373], ["H", 0.5, 0.8333, 0.3373], ["H", 0.5, 0.3333, 0.3373], ["H", 0.6667, 0.6667, 0.3373], ["H", 0.8333, 0.0, 0.3373], ["H", 0.6667, 0.1667, 0.3373], ["H", 0.8333, 0.5, 0.3373], ["H", 0.0, 0.8333, 0.3373], ["H", 0.0, 0.3333, 0.3373], ["Si", 0.0039, 0.5047, 0.998], ["Si", 0.1707, 0.8364, 0.0], ["Si", 0.0062, 0.0026, 0.9993], ["Si", 0.1714, 0.3351, 0.9965], ["Si", 0.3307, 0.667, 0.9987], ["Si", 0.3423, 0.1706, 1.0], ["Si", 0.504, 0.5024, 0.9993], ["Si", 0.67, 0.8372, 0.9984], ["Si", 0.4984, 0.9996, 0.0113], ["Si", 0.6684, 0.3318, 0.999], ["Si", 0.8344, 0.6694, 0.9972], ["Si", 0.839, 0.166, 0.0001], ["C", 0.1678, 0.6683, 0.0134], ["C", 0.3337, 0.0021, 0.0156], ["C", 0.1726, 0.1702, 0.0125], ["C", 0.3353, 0.5017, 0.0121], ["C", 0.5008, 0.8327, 0.0134], ["C", 0.5057, 0.3368, 0.0136], ["C", 0.6694, 0.6708, 0.0125], ["C", 0.837, 0.0002, 0.0133], ["C", 0.6697, 0.1664, 0.0139], ["C", 0.8347, 0.5013, 0.0117], ["C", 0.0016, 0.8335, 0.0127], ["C", 0.004, 0.336, 0.0119], ["Si", 0.1658, 0.6659, 0.0538], ["Si", 0.3319, 0.0003, 0.0559], ["Si", 0.1679, 0.1682, 0.0534], ["Si", 0.3326, 0.4994, 0.0533], ["Si", 0.4999, 0.8316, 0.0552], ["Si", 0.5011, 0.3348, 0.054], ["Si", 0.6679, 0.6678, 0.0534], ["Si", 0.8345, 0.9995, 0.0539], ["Si", 0.6681, 0.1679, 0.0555], ["Si", 0.8335, 0.501, 0.0532], ["Si", 0.9994, 0.8323, 0.0535], ["Si", 0.0016, 0.334, 0.0532], ["C", 0.1667, 0.5, 0.0678], ["C", 0.3333, 0.8333, 0.0678], ["C", 0.1667, 1.0, 0.0678], ["C", 0.3333, 0.3333, 0.0678], ["C", 0.5, 0.6667, 0.0678], ["C", 0.5, 0.1667, 0.0678], ["C", 0.6667, 0.5, 0.0678], ["C", 0.8333, 0.8333, 0.0678], ["C", 0.6667, 1.0, 0.0678], ["C", 0.8333, 0.3333, 0.0678], ["C", 0.0, 0.6667, 0.0678], ["C", 0.0, 0.1667, 0.0678], ["Si", 0.1667, 0.5, 0.1087], ["Si", 0.3333, 0.8333, 0.1087], ["Si", 0.1667, 1.0, 0.1087], ["Si", 0.3333, 0.3333, 0.1087], ["Si", 0.5, 0.6667, 0.1087], ["Si", 0.5, 0.1667, 0.1087], ["Si", 0.6667, 0.5, 0.1087], ["Si", 0.8333, 0.8333, 0.1087], ["Si", 0.6667, 1.0, 0.1087], ["Si", 0.8333, 0.3333, 0.1087], ["Si", 0.0, 0.6667, 0.1087], ["Si", 0.0, 0.1667, 0.1087], ["C", 0.1667, 0.6667, 0.1223], ["C", 0.3333, 0.0, 0.1223], ["C", 0.1667, 0.1667, 0.1223], ["C", 0.3333, 0.5, 0.1223], ["C", 0.5, 0.8333, 0.1223], ["C", 0.5, 0.3333, 0.1223], ["C", 0.6667, 0.6667, 0.1223], ["C", 0.8333, 0.0, 0.1223], ["C", 0.6667, 0.1667, 0.1223], ["C", 0.8333, 0.5, 0.1223], ["C", 0.0, 0.8333, 0.1223], ["C", 0.0, 0.3333, 0.1223], ["Si", 0.1667, 0.6667, 0.163], ["Si", 0.3333, 0.0, 0.163], ["Si", 0.1667, 0.1667, 0.163], ["Si", 0.3333, 0.5, 0.163], ["Si", 0.5, 0.8333, 0.163], ["Si", 0.5, 0.3333, 0.163], ["Si", 0.6667, 0.6667, 0.163], ["Si", 0.8333, 0.0, 0.163], ["Si", 0.6667, 0.1667, 0.163], ["Si", 0.8333, 0.5, 0.163], ["Si", 0.0, 0.8333, 0.163], ["Si", 0.0, 0.3333, 0.163], ["C", 1.0, 0.5, 0.1765], ["C", 0.1667, 0.8333, 0.1765], ["C", 0.0, 0.0, 0.1765], ["C", 0.1667, 0.3333, 0.1765], ["C", 0.3333, 0.6667, 0.1765], ["C", 0.3333, 0.1667, 0.1765], ["C", 0.5, 0.5, 0.1765], ["C", 0.6667, 0.8333, 0.1765], ["C", 0.5, 1.0, 0.1765], ["C", 0.6667, 0.3333, 0.1765], ["C", 0.8333, 0.6667, 0.1765], ["C", 0.8333, 0.1667, 0.1765], ["Si", 1.0, 0.5, 0.2173], ["Si", 0.1667, 0.8333, 0.2173], ["Si", 0.0, 0.0, 0.2173], ["Si", 0.1667, 0.3333, 0.2173], ["Si", 0.3333, 0.6667, 0.2173], ["Si", 0.3333, 0.1667, 0.2173], ["Si", 0.5, 0.5, 0.2173], ["Si", 0.6667, 0.8333, 0.2173], ["Si", 0.5, 1.0, 0.2173], ["Si", 0.6667, 0.3333, 0.2173], ["Si", 0.8333, 0.6667, 0.2173], ["Si", 0.8333, 0.1667, 0.2173], ["C", 0.1667, 0.6667, 0.2309], ["C", 0.3333, 0.0, 0.2309], ["C", 0.1667, 0.1667, 0.2309], ["C", 0.3333, 0.5, 0.2309], ["C", 0.5, 0.8333, 0.2309], ["C", 0.5, 0.3333, 0.2309], ["C", 0.6667, 0.6667, 0.2309], ["C", 0.8333, 0.0, 0.2309], ["C", 0.6667, 0.1667, 0.2309], ["C", 0.8333, 0.5, 0.2309], ["C", 0.0, 0.8333, 0.2309], ["C", 0.0, 0.3333, 0.2309], ["H", 0.1667, 0.6667, 0.254], ["H", 0.3333, 0.0, 0.254], ["H", 0.1667, 0.1667, 0.254], ["H", 0.3333, 0.5, 0.254], ["H", 0.5, 0.8333, 0.254], ["H", 0.5, 0.3333, 0.254], ["H", 0.6667, 0.6667, 0.254], ["H", 0.8333, 0.0, 0.254], ["H", 0.6667, 0.1667, 0.254], ["H", 0.8333, 0.5, 0.254], ["H", 0.0, 0.8333, 0.254], ["H", 0.0, 0.3333, 0.254], ["Zr", 0.65, 0.5087, 0.727], ["O", 0.8326, 0.7053, 0.7387], ["O", 0.4142, 0.3611, 0.9098], ["Pr", 0.1609, 0.722, 0.9276], ["Pr", 0.998, 0.1943, 0.6644], ["Pr", 0.8373, 0.4694, 0.6592], ["Zr", 0.2211, 0.5757, 0.8601], ["O", 0.1614, 0.8263, 0.6267], ["O", 0.0022, 0.1385, 0.9092], ["O", 0.3802, 0.0568, 0.7965], ["O", 0.6166, 0.2815, 0.8556], ["O", 0.4903, 0.5512, 0.7421], ["O", 0.1935, 0.3511, 0.7776], ["O", 0.4243, 0.5841, 0.8584], ["O", 0.4972, 0.7632, 0.6774], ["O", 0.0115, 0.0076, 0.9645], ["Pr", 0.2826, 0.5864, 0.6541], ["Pr", 0.8498, 0.8748, 0.9282], ["O", 0.0134, 0.5151, 0.9627], ["O", 0.3343, 0.6801, 0.9639], ["O", 0.8409, 0.4753, 0.815], ["Pr", 0.4208, 0.5498, 0.7953], ["O", 0.8253, 0.6704, 0.9617], ["Pr", 0.1825, 0.1137, 0.7943], ["O", 0.5534, 0.0411, 0.7208], ["Pr", 0.8637, 0.6915, 0.7899], ["Zr", 0.159, 0.9629, 0.6567], ["O", 0.7972, 0.6185, 0.8591], ["Pr", 0.426, 0.3243, 0.6614], ["O", 0.8263, 0.156, 0.6271], ["Pr", 0.2499, 0.3254, 0.728], ["O", 0.3082, 0.1414, 0.6271], ["O", 0.0024, 0.3983, 0.8509], ["O", 0.4204, 0.8612, 0.9138], ["Pr", 0.9634, 0.9651, 0.724], ["O", 0.0455, 0.6149, 0.765], ["Pr", 0.0861, 0.8973, 0.8625], ["O", 0.6774, 0.3977, 0.7581], ["O", 0.8303, 0.6598, 0.6282], ["Pr", 0.0112, 0.4135, 0.7947], ["O", 0.0799, 0.852, 0.8106], ["O", 0.6707, 0.7143, 0.815], ["Pr", 0.6668, 0.4684, 0.9311], ["O", 0.1898, 0.6258, 0.7003], ["Zr", 0.372, 0.0679, 0.7192], ["Pr", 0.7093, 0.9527, 0.7941], ["Pr", 0.6186, 0.0186, 0.6612], ["O", 0.1744, 0.344, 0.6274], ["O", 0.1612, 0.1197, 0.6834], ["Pr", 0.2112, 0.1343, 0.9303], ["O", 0.8031, 0.2481, 0.6786], ["O", 0.6673, 0.3072, 0.964], ["O", 0.4716, 0.9749, 0.6246], ["O", 0.7079, 0.1211, 0.9052], ["Pr", 0.4049, 0.5726, 0.9281], ["O", 0.8171, 0.9607, 0.6847], ["O", 0.4897, 0.5229, 0.6286], ["O", 0.1279, 0.1393, 0.8446], ["O", 0.9196, 0.9606, 0.7765], ["Zr", 0.6708, 0.7048, 0.8609], ["O", 0.9948, 0.2134, 0.7209], ["Zr", 0.8221, 0.4428, 0.8598], ["O", 0.8656, 0.465, 0.9026], ["Pr", 0.429, 0.7685, 0.724], ["Pr", 0.9624, 0.3243, 0.9302], ["O", 0.1849, 0.5187, 0.9033], ["O", 0.1968, 0.8597, 0.966], ["O", 0.65, 0.8472, 0.625], ["Pr", 0.7955, 0.2521, 0.7279], ["O", 0.8242, 0.1569, 0.9652], ["O", 0.8458, 0.8906, 0.8708], ["O", 0.029, 0.5083, 0.6283], ["Pr", 0.603, 0.2664, 0.8002], ["Pr", 0.5812, 0.0244, 0.9467], ["O", 0.3639, 0.1618, 0.9659], ["O", 0.4323, 0.346, 0.8114], ["O", 0.6417, 0.6671, 0.9054], ["O", 0.0041, 0.9929, 0.6294], ["O", 0.3172, 0.0723, 0.8801], ["Zr", 0.0555, 0.6752, 0.721], ["O", 0.2372, 0.5963, 0.8148], ["O", 0.056, 0.8674, 0.912], ["O", 0.6433, 0.3254, 0.6292], ["Pr", 0.2642, 0.8118, 0.7897], ["O", 0.511, 0.502, 0.9643], ["O", 0.6594, 0.8513, 0.9632], ["Pr", 0.9132, 0.132, 0.8646], ["O", 0.2864, 0.4219, 0.6818], ["O", 0.4638, 0.2883, 0.7136], ["Pr", 0.3827, 0.2946, 0.8614], ["O", 0.7878, 0.1992, 0.7811], ["O", 0.8704, 0.4924, 0.7111], ["Pr", 0.7127, 0.7425, 0.6597], ["O", 0.0407, 0.8149, 0.6907], ["O", 0.6781, 0.0097, 0.8408], ["O", 0.2204, 0.7576, 0.8642], ["O", 0.2642, 0.8541, 0.7378], ["O", 0.4792, 0.7949, 0.7749], ["O", 0.6552, 0.5216, 0.6825], ["Pr", 0.5025, 0.0096, 0.8733], ["O", 0.2115, 0.0923, 0.743], ["O", 0.1736, 0.3352, 0.9608], ["O", 0.3566, 0.0255, 0.6778]]}, "definitions": "The barrier for holes is the channel's valence edge less the insulator's, and that for electrons is the insulator's conduction edge less the channel's. By our own rule, the glass's valence edge passes over one filled level for every 20 anions, which in oxides usually puts it 0.2 to 0.7 eV under the highest, and with nitrogen can put it further. Its conduction edge passes over up to as many empty levels that are spread over fewer than ten atoms.", "notes_on_the_results": {"caveats": ["Half or more of this design's stacks partly crystallised, so its mean barriers aren't those of a wholly amorphous insulator."]}, "run_times": ["r²SCAN and HSE06 on the channel's crystal in our DFT code (8 atoms): 8 s on 16 vCPUs (Intel Xeon).", "melt, quench and vibrations of the glass with PET-MAD, 6 runs (91 atoms): 1,418 to 2,698 s each on 4 vCPUs (AMD EPYC).", "r²SCAN relaxation of the glass in our DFT code, 6 runs (91 atoms): 192 to 502 s each on 16 vCPUs (AMD EPYC, Intel Xeon).", "levels of the glass in our DFT code, once with HSE06 and twice with dielectric-dependent PBE0, 6 runs (91 atoms): 203 to 387 s each on 16 vCPUs (AMD EPYC, Intel Xeon).", "melt and quench of the insulator on the channel with PET-MAD, 10 runs (271 atoms): 1,052 to 3,157 s each on 16 vCPUs (AMD EPYC).", "r²SCAN relaxation of the stack in our DFT code, 10 runs (367 atoms): 281 to 550 s each on 16 vCPUs (AMD EPYC, Intel Xeon)."]}